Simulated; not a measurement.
{"material": "P6₃mc Ru₇B₃(11-20) on Fm-3m NdTe(100)", "family": "joints between two conductors", "design": {"substrate": "NdTe", "film": "Ru7B3", "fit": 1}, "method": "One abrupt interface between two stoichiometric slabs in vacuum, at 0 K, with the film strained to the substrate. Indices are on the axes of each space group's standard setting. Each crystal was relaxed beforehand in r²SCAN+rVV10 in VASP. The learned potential PET-MAD ranked its faces and endings, and with D3 chose the arrangement, and but for magnetic metals and some other magnets set the film's thinning and inner displacements and each slab's far face, which DFT holds as they are. r²SCAN+rVV10 in our DFT code (PAW, 480 eV, dipole correction) relaxed up to 6 Å on each side of the interface, and the same atoms of each slab alone, for up to three pairs of endings. The values are those of the pair with the highest work of separation less the cost of its two cuts, which is the potential's less what the bare slabs gain in DFT.", "check_against_measurements": {"summary": "The works were compared with published values for 30 pairs. The 6 pairs of solid elements, whose values rest on estimated surface energies, were 0.27 J/m² off (root mean square), but the 24 of a metal on a carbide, nitride or boride, mostly measured as liquid drops and then raised by 28% (the median by which the solid metals' calculated surface energies exceed their liquids' measured surface tensions), were 1.3 J/m² too high on average, and their differences hardly beat predicting none (1.15 against 1.26 J/m²). The work functions of 41 faces, nearly all of elements, were 0.31 eV off, and 0.11 eV too low on average. Works between other compounds, and the distance, are unchecked. About a fifth of the library was added after this comparison: most of its magnets, ordered alloys and semimetals, every crystal of over 24 atoms, and those with Pr, Nd or a noble gas.", "properties": {"work of separation": {"bar": "missed, with an error in a change of 1.18 J/m², against a bar of 0.45 and 1.44 for predicting no change", "least_change_taken_as_resolved": "1.45 J/m²"}, "contact potential": {"bar": "missed, with an error in a change of 0.41 eV, against a bar of 0.30 and 0.82 for predicting no change", "least_change_taken_as_resolved": "0.45 eV"}}}, "warnings": ["The 4f electrons of Nd are held in the core, as for a trivalent atom, by pslibrary's PAW files with an added f projector that was set by agreement with VASP.", "Nothing tests how far the two crystals would react in time, or whether this interface could be grown. Other faces, endings or oxygen contents can give very different values."], "substrate": {"formula": "NdTe", "space_group": "Fm-3m", "lattice_lengths_A": [6.339, 6.339, 6.339], "face": "(100)", "cells_in_the_ending": 1, "outer_planes_before_relaxing": "NdTe, NdTe at 3.2 Å", "on_the_relaxed_bare_face": "each element's outermost atom lies at a depth of 0.0 Å for Te and 0.6 Å for Nd", "bare_work_function_eV": 3.18}, "film": {"formula": "Ru7B3", "space_group": "P6_3mc", "lattice_lengths_A": [7.454, 7.454, 4.7], "face": "(11-20)", "cells_in_the_ending": 1, "outer_planes_before_relaxing": "Ru₄B₂, Ru₄B₂ at 0.9 Å, Ru₆B₂ at 2.4 Å", "on_the_relaxed_bare_face": "each element's outermost atom lies at a depth of 0.0 Å for Ru and 0.1 Å for B", "note": "The lattice lengths are the unstrained crystal's, and the bare levels the strained film's.", "bare_work_function_eV": 5.02}, "fit": "1 cell of Ru₇B₃(11-20) on 3 of NdTe(100), with [0001] along [011], in 60.3 Å² and 104 atoms; the film is strained by +4.2% and −4.6% in the plane and +0.4% along its normal", "values": {"work_of_separation_J_per_m2": 2.63, "shortest_distance_across_A": 2.7, "contact_potential_eV": 1.84}, "standard_errors": {"work_of_separation_J_per_m2": 0.13, "contact_potential_eV": 0.26, "shortest_distance_across_A": 0.03}, "definitions": {"work_of_separation_J_per_m2": "The energy to part the interface into two relaxed slabs, with the film still strained.", "shortest_distance_across_A": "The shortest distance between an atom of the substrate and one of the film.", "contact_potential_eV": "The film's work function less the substrate's, on the bare faces that join.", "standard_errors": "Rough allowances for tied endings, a field in a slab, charge in r²SCAN's bands or a semimetal's gap on the k-mesh. They aren't statistical, and leave out the method's own error."}, "search": ["the learned potential PET-MAD, with D3's dispersion, relaxed 30 placings of 3 pairs of endings, and has a work of separation of 2.58 J/m² for this one", "NdTe ends, before relaxing and in one cell of its face, in NdTe, NdTe at 3.2 Å", "Ru₇B₃ ends, before relaxing and in one cell of its face, in Ru₄B₂, Ru₄B₂ at 0.9 Å, Ru₆B₂ at 2.4 Å", "the potential has no spin, and was given La in place of Nd"], "other_endings": ["in the same DFT with Ru₇B₃ ending in Ru₆B₂, Ru₄B₂ at 1.4 Å, Ru₄B₂ at 2.3 Å, which ranks 0.01 J/m² behind: contact potential +1.61 eV and work of separation 2.64 J/m², with a bare work function of 4.80 eV for Ru₇B₃ and Ru–Te nearest across (its joined cell's furthest atom, of Nd, moved 0.80 Å)", "in the same DFT with Ru₇B₃ ending in Ru₃B, Ru₄B₂ at 1.4 Å, Ru₄B₂ at 2.3 Å (the cut goes through a plane of Ru₆B₂, and leaves it partly filled, with Ru₃B), which ranks 0.02 J/m² behind: contact potential +1.32 eV and work of separation 2.89 J/m², with a bare work function of 4.50 eV for Ru₇B₃ and Ru–Te nearest across (its joined cell's furthest atom, of Nd, moved 1.26 Å; less sure, for a rearranged joined cell)", "another pair of endings ties with the first, in this ranking or in the potential's alone, so its values could have come first"], "bonding": "shortest distance across 2.70 Å (B–Nd, the film's atom first); contacts within 1.17 times their covalent radii and 0.7 Å of both atoms' shortest: B–Nd 6.6 per nm² at 2.70–3.21 Å, Ru–Te 5.0 per nm² at 2.74–2.77 Å, Ru–Nd 11.6 per nm² at 2.83–3.44 Å", "structure": {"cell_A": [[4.482, 0.0, 0.0], [0.0, 13.447, 0.0], [0.0, 0.0, 40.32]], "symbols": "Nd Te Nd Te Nd Te Nd Te Nd Te Nd Te Nd Te Nd Te Nd Te Nd Te Nd Te Nd Te Ru Ru Ru Ru Ru Ru B B Ru Ru Ru Ru B B B B Ru Ru Ru Ru Ru Ru Ru Ru Ru Ru B B Ru Ru Ru Ru B B B B Ru Ru Ru Ru Ru Ru Ru Ru Ru Ru B B Ru Ru Ru Ru B B B B Ru Ru Ru Ru Ru Ru Ru Ru Ru Ru B B Ru Ru Ru Ru B B B B Ru Ru Ru Ru", "substrate_atoms": 24, "positions_from_the_learned_potential_A": [[2.25, 2.24, 7.71], [0.0, 13.45, 7.26], [0.0, 13.44, 10.63], [2.24, 2.24, 10.81], [2.23, 2.23, 13.91], [0.0, 13.44, 14.04], [0.0, 0.11, 17.95], [2.17, 2.3, 17.07], [2.25, 6.72, 7.71], [0.0, 4.48, 7.26], [0.0, 4.48, 10.63], [2.24, 6.72, 10.81], [2.24, 6.7, 13.9], [4.47, 4.47, 14.0], [4.39, 4.55, 17.56], [2.26, 6.72, 17.07], [2.25, 11.21, 7.71], [0.0, 8.96, 7.26], [0.0, 8.96, 10.63], [2.24, 11.2, 10.81], [2.25, 11.2, 13.93], [0.01, 8.95, 14.01], [0.2, 9.06, 17.5], [2.37, 11.32, 17.15], [3.46, 2.21, 32.99], [1.21, 11.28, 32.99], [2.04, 8.61, 33.01], [4.28, 4.86, 33.01], [3.38, 12.98, 33.05], [1.14, 0.52, 33.06], [0.11, 9.35, 33.04], [2.35, 4.14, 33.05], [4.33, 7.56, 31.82], [2.09, 5.93, 31.83], [1.15, 3.05, 31.75], [3.39, 10.44, 31.75], [2.31, 1.26, 31.54], [0.06, 12.21, 31.54], [2.32, 7.96, 31.11], [0.09, 5.53, 31.11], [1.16, 9.78, 30.84], [3.4, 3.71, 30.84], [4.29, 0.84, 30.83], [2.04, 12.63, 30.82], [3.43, 8.96, 29.45], [1.19, 4.53, 29.45], [2.03, 1.7, 29.44], [4.27, 11.79, 29.44], [3.43, 6.19, 29.46], [1.19, 7.28, 29.46], [0.1, 2.57, 29.46], [2.34, 10.91, 29.46], [4.28, 0.85, 28.08], [2.03, 12.64, 28.08], [1.2, 9.81, 28.07], [3.44, 3.68, 28.07], [2.31, 8.0, 27.84], [0.08, 5.49, 27.83], [2.31, 1.28, 27.36], [0.07, 12.21, 27.36], [1.2, 3.1, 27.13], [3.44, 10.39, 27.12], [4.27, 7.58, 27.12], [2.03, 5.91, 27.11], [3.43, 2.24, 25.73], [1.19, 11.25, 25.73], [2.03, 8.43, 25.72], [4.27, 5.05, 25.73], [3.43, 12.93, 25.72], [1.19, 0.55, 25.73], [0.1, 9.28, 25.73], [2.34, 4.2, 25.72], [4.28, 7.53, 24.32], [2.05, 5.91, 24.34], [1.21, 3.12, 24.31], [3.4, 10.42, 24.36], [2.31, 1.29, 24.12], [0.08, 12.22, 24.14], [2.3, 7.98, 23.64], [0.13, 5.46, 23.62], [1.16, 9.77, 23.44], [3.46, 3.69, 23.34], [4.3, 0.87, 23.45], [2.03, 12.66, 23.43], [3.37, 8.96, 22.01], [1.24, 4.52, 21.91], [2.05, 1.66, 22.03], [4.22, 11.83, 22.1], [3.44, 6.12, 21.97], [1.21, 7.24, 21.99], [0.14, 2.54, 21.96], [2.36, 10.89, 22.11], [4.26, 0.82, 20.69], [1.99, 12.59, 20.69], [1.07, 9.86, 20.75], [3.47, 3.69, 20.62], [2.16, 8.11, 20.2], [0.02, 5.48, 20.19], [2.18, 1.1, 19.98], [0.19, 11.82, 20.04], [1.32, 2.94, 19.61], [3.31, 10.35, 19.6], [4.25, 7.66, 19.89], [2.03, 5.92, 19.71]], "relaxed_positions_A": [[2.25, 2.24, 7.71], [0.0, 13.45, 7.26], [0.0, 13.44, 10.63], [2.24, 2.24, 10.81], [2.25, 2.26, 13.89], [0.03, 13.47, 13.95], [0.08, 0.16, 17.86], [2.22, 2.36, 17.01], [2.25, 6.72, 7.71], [0.0, 4.48, 7.26], [0.0, 4.48, 10.63], [2.24, 6.72, 10.81], [2.28, 6.73, 13.92], [4.5, 4.5, 13.96], [4.47, 4.63, 17.49], [2.36, 6.84, 17.06], [2.25, 11.21, 7.71], [0.0, 8.96, 7.26], [0.0, 8.96, 10.63], [2.24, 11.2, 10.81], [2.29, 11.22, 13.92], [0.04, 8.98, 13.92], [0.24, 9.14, 17.32], [2.41, 11.39, 17.06], [3.44, 2.16, 32.9], [1.19, 11.23, 32.9], [2.02, 8.56, 32.92], [4.27, 4.81, 32.92], [3.36, 12.92, 32.96], [1.12, 0.47, 32.97], [0.09, 9.3, 32.95], [2.33, 4.09, 32.96], [4.31, 7.51, 31.73], [2.07, 5.88, 31.74], [1.13, 3.0, 31.66], [3.37, 10.39, 31.66], [2.29, 1.21, 31.45], [0.05, 12.16, 31.44], [2.31, 7.91, 31.02], [0.07, 5.48, 31.02], [1.14, 9.73, 30.75], [3.38, 3.66, 30.75], [4.27, 0.79, 30.74], [2.02, 12.58, 30.73], [3.41, 8.91, 29.36], [1.17, 4.48, 29.36], [2.01, 1.65, 29.35], [4.25, 11.74, 29.35], [3.41, 6.14, 29.37], [1.17, 7.23, 29.37], [0.08, 2.52, 29.37], [2.32, 10.86, 29.37], [4.26, 0.8, 27.98], [2.01, 12.59, 27.99], [1.18, 9.76, 27.98], [3.42, 3.63, 27.98], [2.29, 7.95, 27.75], [0.06, 5.44, 27.74], [2.29, 1.22, 27.27], [0.05, 12.16, 27.27], [1.18, 3.05, 27.04], [3.42, 10.34, 27.03], [4.26, 7.53, 27.03], [2.01, 5.86, 27.02], [3.41, 2.19, 25.64], [1.17, 11.2, 25.64], [2.01, 8.38, 25.63], [4.25, 5.0, 25.64], [3.41, 12.88, 25.63], [1.17, 0.5, 25.64], [0.08, 9.23, 25.64], [2.32, 4.15, 25.63], [4.25, 7.49, 24.26], [2.02, 5.89, 24.3], [1.19, 3.1, 24.19], [3.39, 10.34, 24.23], [2.27, 1.26, 24.03], [0.04, 12.15, 24.03], [2.27, 7.94, 23.51], [0.13, 5.42, 23.5], [1.15, 9.74, 23.3], [3.44, 3.66, 23.23], [4.28, 0.81, 23.37], [2.01, 12.63, 23.32], [3.35, 8.91, 21.86], [1.19, 4.47, 21.8], [2.03, 1.61, 21.95], [4.21, 11.83, 21.96], [3.4, 6.08, 21.9], [1.16, 7.17, 21.89], [0.1, 2.48, 21.86], [2.35, 10.86, 21.97], [4.21, 0.79, 20.6], [1.97, 12.6, 20.59], [1.05, 9.88, 20.58], [3.43, 3.56, 20.47], [2.11, 8.03, 20.13], [-0.06, 5.43, 20.12], [2.25, 1.15, 19.85], [0.21, 11.81, 19.88], [1.24, 2.93, 19.51], [3.29, 10.36, 19.48], [4.21, 7.63, 19.76], [1.99, 5.87, 19.63]], "largest_force_eV_per_A": 0.057}, "run_times": ["structure search with the learned potential PET-MAD and D3 (104 atoms): 287 s on 16 vCPUs (AMD EPYC).", "r²SCAN+rVV10 relaxation of a slab in our DFT code, 7 runs (24 to 104 atoms): 72 to 578 s each on 16 vCPUs (AMD EPYC, Intel Xeon).", "r²SCAN+rVV10 single point of a slab in our DFT code, 7 runs (24 to 104 atoms): 29 to 400 s each on 16 vCPUs (AMD EPYC, Intel Xeon)."]}